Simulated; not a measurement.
{"formula": "MgPd6Au5", "space_group": "Immm", "property": "relaxed structure and formation energy", "method": {"name": "r²SCAN", "program": "dft", "known_error": "On alloys and other crystals with few anions or none in our tests, it missed measured formation enthalpies by 0.05 eV per atom and volumes by 1.5% on average. Its competing phases and elements may have used any of our builds. Put on one zero, their energies agreed within 0.13 meV per atom in nine of ten, but about one magnetic run in fifty ended in another state."}, "notes": ["A learned potential took the relaxation's first steps, and DFT finished it. No distortion of lower symmetry was looked for, except any that an order of spins or orbitals brings, so the crystal may be unstable against one.", "The values with spin–orbit coupling rest on a further run, with no atom moved. All the others leave it out.", "The hull is built from a list of measured and predicted phases of these elements, in the same method. Most of those were relaxed by a learned potential and then loosely by DFT, which in a few left the potential's cell as it was.", "In our tests the cohesive energies of 22 transition metals missed by 0.4 eV per atom on average, and a compound carries its elements' errors in proportion.", "The states at the Fermi level are averaged over about 0.1 eV.", "A label such as Pd1 counts that element's sites, in the structure's order.", "The formation energy is relative to hcp Mg, fcc Pd (ferromagnetic in r²SCAN, unlike the real metal; the moments lower that metal by about 10 meV per Pd atom) and fcc Au.", "Our list of phases has no other structure of this formula, so none was compared."], "structure": {"cell": {"a": 4.118, "b": 7.612, "c": 12.305}, "sites": [["Mg", "2a", 0, 0, 0], ["Pd", "4h", 0, 0.2526, 0.5], ["Pd", "8l", 0, 0.2481, 0.1657], ["Au", "2d", 0.5, 0, 0.5], ["Au", "4i", 0, 0, 0.3333], ["Au", "4j", 0.5, 0, 0.1645]], "relaxed_in": "r²SCAN", "before_relaxation": {"source": "a calculated one from the Alexandria database", "space_group": "Immm", "cell": {"a": 4.14, "b": 7.767, "c": 12.349}, "sites": [["Mg", "2a", 0, 0, 0], ["Pd", "4h", 0, 0.253, 0.5], ["Pd", "8l", 0, 0.248, 0.1657], ["Au", "2d", 0.5, 0, 0.5], ["Au", "4i", 0, 0, 0.3335], ["Au", "4j", 0.5, 0, 0.1647]]}}, "values": {"formation_energy_eV_per_atom": -0.253, "energy_above_hull_meV_per_atom": 10, "cohesive_energy_eV_per_atom": 3.87, "band_gap_eV": 0.0, "states_at_fermi_level_per_eV_per_atom": 0.45, "unenhanced_sommerfeld_coefficient_mJ_per_K2_per_mol_of_atoms": 1.07, "density_g_per_cm3": 14.19, "volume_Å3_per_atom": 16.07, "magnetic_order": "none", "formation_energy_with_spin_orbit_eV_per_atom": -0.26, "band_gap_with_spin_orbit_eV": 0.0, "states_at_fermi_level_with_spin_orbit_per_eV_per_atom": 0.49, "dimensions_of_bonding": 3, "is_polar": false, "nearest_neighbours_Å": {"Pd–Au": 2.76, "Mg–Pd": 2.78}, "neighbours": {"Mg": "8 Pd (4 at 2.78 and 4 at 2.79 Å) and 4 Au at 2.89 Å [cuboctahedron]", "Pd1": "6 Au (2 at 2.76, 2 at 2.81 and 2 at 2.82 Å), 2 Mg at 2.79 Å and 4 Pd at 2.90 Å [cuboctahedron]", "Pd2": "1 Mg at 2.78 Å, 7 Au at 2.79 to 2.84 Å and 4 Pd (2 at 2.90 and 2 at 2.92 Å) [cuboctahedron]", "Au1": "8 Pd (4 at 2.80 and 4 at 2.82 Å) and 4 Au at 2.91 Å [cuboctahedron]", "Au2": "8 Pd (2 at 2.80 and 6 at 2.81 Å) and 4 Au (2 at 2.91 and 2 at 2.92 Å) [cuboctahedron]", "Au3": "8 Pd (2 at 2.76, 4 at 2.79 and 2 at 2.84 Å), 2 Mg at 2.89 Å and 2 Au at 2.92 Å [cuboctahedron]"}, "lowest_mixture_of_other_formulas": [{"formula": "PdAu", "space_group": "I4_1/amd", "share_of_atoms": 0.5, "formation_energy_eV_per_atom": -0.111, "structure_is_from": "our own calculations"}, {"formula": "MgPd3Au2", "space_group": "Cmmm", "share_of_atoms": 0.5, "formation_energy_eV_per_atom": -0.414, "structure_is_by_analogy": true}], "energy_above_that_mixture_meV_per_atom": 10}, "notes_on_the_results": {"notes": ["The relaxed crystal is itself among the listed phases, one from Alexandria.", "No lower state came from starting with parallel spins."]}, "run_times": {"relaxation_and_ground_state": ["The learned potential PET-MAD, first guess at the structure, which DFT may not use (12 atoms): 11 s on 4 vCPUs (Intel Xeon).", "r²SCAN single point, 4 runs (12 atoms): from 15 s (189 k-points, light settings) to 27 s (189 k-points, spin-polarised, light settings) on 4 vCPUs (AMD EPYC), summing to 82 s.", "r²SCAN single point (12 atoms, 540 k-points): 13 s on 16 vCPUs (AMD EPYC).", "r²SCAN relaxation, 2 runs (12 atoms, 6 steps): 12 s (189 k-points) and 31 s (540 k-points) on 16 vCPUs (AMD EPYC).", "r²SCAN single point with band energies (12 atoms, 288 k-points, bands at 193 k-points): 19 s on 16 vCPUs (AMD EPYC).", "r²SCAN single point with density of states (12 atoms, 128 k-points, 1,024-point k-mesh for the density of states): 13 s on 16 vCPUs (Intel Xeon).", "r²SCAN+SOC single point with density of states (12 atoms, 128 k-points, 1,024-point k-mesh for the density of states): 49 s on 16 vCPUs (AMD EPYC).", "Together these used 43 vCPU-minutes."]}}